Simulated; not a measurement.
{"formula": "NdTbH2I4", "space_group": "P-6m2", "property": "effective masses", "method": {"name": "r²SCAN+rVV10 without spin–orbit coupling or phonons, as the bare bands' conductivity masses, averaged over each edge's carriers at 300 K", "program": "Our DFT code and BoltzTraP2 26.3.1", "known_error": "We have no test with 4f electrons in the core, and in our tests against HSE06 with spin–orbit coupling, r²SCAN's mean masses were 8% off for the electrons of 12 semiconductors and 13% off for the holes of nine, which were mostly too light."}, "notes": ["A carrier's mass is the harmonic mean over directions.", "The distance to the next band is the least at one k-point, among the states within 0.1 eV of the edge.", "Spin–orbit coupling on its heavy atoms can change the masses markedly.", "Real 4f levels, which are left out, can lie within the gap, and then take the place of a band edge.", "Coordinates of k are in the reciprocal axes of the conventional cell.", "The remaining notes are on the crystal's structure and ground state.", "Nd and Tb are calculated as trivalent, with their 4f electrons held in the core, so those moments and levels are left out. Their PAW files are pslibrary's, regenerated with an added f projector that was set by agreement with VASP.", "The gap in r²SCAN+rVV10 is usually too narrow, but the 4f levels that are left out, above all Pr's and Tb's, can really lie inside a wide gap, and make the real one narrower still.", "With spin–orbit coupling a gap in r²SCAN+rVV10 is usually too narrow, so it needn't be nearer the real one than the gap without.", "The ground state's values with spin–orbit coupling are our DFT code's without it, plus the changes that VASP finds in r²SCAN, since our DFT code can't add it with our PAW files that hold 4f electrons in the core."], "caution": "The crystal's structure or ground state is in some doubt; see the notes after the results.", "structure": {"cell": {"a": 4.051, "c": 15.491}, "sites": [["Nd", "1a", 0, 0, 0], ["Tb", "1b", 0, 0, 0.5], ["H", "1c", "1/3", "2/3", 0], ["H", "1f", "2/3", "1/3", 0.5], ["I", "2h", "1/3", "2/3", 0.365], ["I", "2i", "2/3", "1/3", 0.1409]], "relaxed_in": "r²SCAN+rVV10", "starting_structure": "a calculated one from the Open Quantum Materials Database"}, "values": {"electron_mass_mₑ": 0.99, "electron_masses_by_direction_mₑ": {"in the ab plane": 1.4, "along c": 0.65}, "electron_density_of_states_mass_mₑ": 4.2, "effective_density_of_conduction_states_at_300_K_per_cm3": 2.2e+20, "conduction_bottom_at": "near k = (0.14, 0.11, 0)", "distance_to_the_next_conduction_band_eV": 0.36, "hole_mass_mₑ": 1.5, "hole_masses_by_direction_mₑ": {"in the ab plane": 1.4, "along c": 1.5}, "hole_density_of_states_mass_mₑ": 2.1, "effective_density_of_valence_states_at_300_K_per_cm3": 7.8e+19, "valence_top_at": "near k = (0.03, 0, 0)", "distance_to_the_next_valence_band_eV": 0.25}, "ground_state": {"method": "r²SCAN+rVV10", "program": "our DFT code", "energy_above_hull_meV_per_atom": 4, "magnetic_order_without_4f_moments": "none"}, "notes_on_the_results": {"notes": ["The remaining notes are on the crystal's structure and ground state.", "The ground state's band edges weren't searched for again with spin–orbit coupling, so its gap with that may be too wide."]}, "run_times": {"this_property": ["Our DFT code, r²SCAN+rVV10 single point with band energies, 2 runs (8 atoms, 72 k-points): 11 s (bands at 28 k-points) and 12 s (bands at 2 k-points) on 4 vCPUs (Intel Xeon).", "Our DFT code, r²SCAN+rVV10 single point with band energies, 4 runs (8 atoms, 72 k-points): from 13 s (bands at 109 k-points) to 20 s (bands at 320 k-points) on 16 vCPUs (Intel Xeon), summing to 63 s.", "BoltzTraP2, band interpolation and Boltzmann transport (8 atoms, 7 bands, 344 irreducible k-points): 6 s on 4 vCPUs (AMD EPYC).", "Together these used 19 vCPU-minutes."]}}